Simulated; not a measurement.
{"material": "amorphous B₀.₆Sc₀.₄O₁.₅ on monolayer WSe₂", "family": "amorphous insulators on monolayer channels", "design": {"channel": "WSe2", "host": "B", "guest": "Sc", "share": 0.4, "nitrogen": 0}, "what": "one periodic stack of amorphous B₀.₆Sc₀.₄O₁.₅ and monolayer WSe₂, with two interfaces", "formula": "Sc23W12B35H8O91Se24", "method": "A stack is periodic, with one perfect trigonal prismatic sheet of 12 formula units between the two faces of a film of the insulator. The film was melted and quenched alone by the learned potential PET-MAD, with every mass set to 25 u, and four hydrogens on each face, which extra anions balance (two H₂O in an oxide). Restraints kept it within 21 Å, the anions apart, and each hydrogen on an anion near its face. That potential, with D3's dispersion, laid the sheet on the film and set the stack's height. Then r²SCAN+rVV10 relaxed its atoms for up to about eight steps at Γ, and r²SCAN at one other k-point lined up the sheet and the film's middle by the potentials at their atoms. The insulator's edges are medians over 6 cells of the glass alone, which PET-MAD quenched and r²SCAN relaxed. They are from PBE0 with 1/ε∞ of exact exchange, in one snapshot of PET-MAD's zero-point and 300 K vibrations. The sheet is cut from the 2H crystal, as r²SCAN+rVV10 relaxes that. Its edges are the free sheet's in HSE06, each moved as spin–orbit coupling moves r²SCAN's. The code is our DFT code, but for the crystal, the spin–orbit shifts and the glass's ε∞, which are VASP's.", "check_against_measurements": {"summary": "This method failed its check, against 20 barriers for holes by photoemission on MoS₂ and WS₂ of one or more layers. A change of insulator was 1.31 eV off (root mean square), where 0.5 was allowed and predicting no change gives 1.28. The values were 1.0 eV off, and the worst, one each of TiO₂ and ZnO, 2.5 eV. Three changes of channel on silica were 0.95 eV off, against 0.57. Six conduction edges by internal photoemission were from 0.4 eV too low to 1.4 eV too high. These figures are from before hydrogen was tethered to the anions in the melt. The channel's gap, which the barrier for electrons subtracts, is unchecked, as are the density, the permittivity and the bonds.", "properties": {}}, "caveats": ["The barriers rest on the dipoles of the film's faces, which the potential and the assumed amount of hydrogen set, and the standard errors leave that out. The potential feels no long-range field, and nothing keeps a film unpolarised. So a stack's barriers are for the film's middle, between faces whose own can differ by 2 eV. An insulator that is grown on a sheet may meet it quite differently, and its screening of the sheet's gap isn't included.", "A stack has a gap if r²SCAN gives it over 0.3 eV at its one k-point. The others are averaged in, and the mean is unsound if they are the majority.", "By our own rule, a cell is partly crystallised if its cations' strongest Bragg peak is over half a perfect crystal's. Glassy ones have 0.15 to 0.4 of it, and some lie between.", "The hybrid's gaps of these glasses can miss those of real films by about 2 eV either way. Silica's is 9.9 eV against a measured 8.9 (Afanas'ev and Stesmans, 2000).", "The quick quench leaves defects in some films, such as molecules of water, or silicon with under four anions."], "this_stack": {"electron_barrier_ev": 1.735, "hole_barrier_ev": 4.263, "r2scan_gap_at_one_k_point_ev": 2.122}, "mean_of_all_stacks": {"electron_barrier_ev": 2.166, "hole_barrier_ev": 3.831, "percent_with_a_gap": 100.0}, "partly_crystallised": false, "strongest_bragg_peak_of_the_cations": 0.164, "closest_pair_across_without_hydrogen": {"atoms": "Se–O", "angstrom": 3.04}, "hydrogens_on_no_anion": 0, "quench_ps": 15.0, "structure_from_learned_potential": {"lattice_angstrom": [[11.424, 0.0, 0.0], [-5.712, 9.894, 0.0], [0.0, 0.0, 24.315]], "sites_fractional": [["W", 0.1703, 0.6683, 0.0627], ["Se", 0.838, 0.3361, 0.9948], ["Se", 0.8369, 0.3358, 0.1315], ["W", 0.3359, 0.0014, 0.0625], ["Se", 0.004, 0.668, 0.994], ["Se", 0.004, 0.6699, 0.1312], ["W", 0.17, 0.169, 0.0625], ["Se", 0.8366, 0.8354, 0.9936], ["Se", 0.8373, 0.8352, 0.1307], ["W", 0.3372, 0.5024, 0.063], ["Se", 0.0022, 0.1685, 0.995], ["Se", 0.0033, 0.169, 0.1306], ["W", 0.5032, 0.835, 0.0627], ["Se", 0.1709, 0.5016, 0.9943], ["Se", 0.1707, 0.5027, 0.1317], ["W", 0.5047, 0.3369, 0.0631], ["Se", 0.1703, 0.0025, 0.9937], ["Se", 0.1682, 0.001, 0.1301], ["W", 0.6709, 0.6691, 0.0625], ["Se", 0.3384, 0.3363, 0.9949], ["Se", 0.3368, 0.3351, 0.1314], ["W", 0.8363, 0.0013, 0.0627], ["Se", 0.5036, 0.6686, 0.9942], ["Se", 0.5044, 0.6692, 0.1312], ["W", 0.6713, 0.1692, 0.0627], ["Se", 0.3368, 0.8352, 0.994], ["Se", 0.3368, 0.8359, 0.1311], ["W", 0.8378, 0.5027, 0.0629], ["Se", 0.5035, 0.1692, 0.9952], ["Se", 0.5042, 0.1689, 0.1303], ["W", 0.0027, 0.8347, 0.0618], ["Se", 0.6711, 0.502, 0.9942], ["Se", 0.6714, 0.5034, 0.1314], ["W", 0.0042, 0.3366, 0.063], ["Se", 0.67, 0.0019, 0.9942], ["Se", 0.67, 0.0018, 0.131], ["B", 0.9944, 0.7801, 0.5098], ["O", 0.1443, 0.5384, 0.5513], ["O", 0.0682, 0.9303, 0.4087], ["O", 0.4806, 0.9124, 0.6036], ["Sc", 0.5412, 0.5727, 0.3793], ["O", 0.2036, 0.4361, 0.8341], ["O", 0.5991, 0.5992, 0.2994], ["O", 0.6042, 0.3443, 0.8342], ["O", 0.6303, 0.6015, 0.825], ["O", 0.5103, 0.953, 0.4568], ["B", 0.4356, 0.2589, 0.6964], ["B", 0.2279, 0.4047, 0.3809], ["B", 0.2202, 0.3225, 0.8436], ["O", 0.8841, 0.0701, 0.67], ["O", 0.0947, 0.3078, 0.3673], ["B", 0.4378, 0.6509, 0.7645], ["O", 0.3704, 0.8482, 0.8191], ["O", 0.926, 0.9798, 0.3384], ["O", 0.1063, 0.5655, 0.8589], ["B", 0.6462, 0.2748, 0.5209], ["O", 0.5388, 0.9403, 0.337], ["O", 0.4236, 0.248, 0.639], ["O", 0.6767, 0.0059, 0.7194], ["B", 0.813, 0.3434, 0.6271], ["O", 0.8078, 0.1195, 0.4203], ["Sc", 0.61, 0.8926, 0.4006], ["O", 0.3447, 0.6102, 0.5002], ["B", 0.3512, 0.8038, 0.7637], ["O", 0.6785, 0.172, 0.5351], ["O", 0.3316, 0.9093, 0.302], ["B", 0.8921, 0.9401, 0.2851], ["O", 0.755, 0.8404, 0.839], ["O", 0.2413, 0.1883, 0.4369], ["O", 0.5302, 0.2134, 0.3433], ["O", 0.7378, 0.3393, 0.3963], ["O", 0.8904, 0.5468, 0.8566], ["O", 0.6848, 0.3262, 0.6276], ["O", 0.724, 0.6269, 0.5757], ["B", 0.0862, 0.4399, 0.8455], ["B", 0.4292, 0.989, 0.4411], ["B", 0.6612, 0.2632, 0.3525], ["O", 0.2635, 0.4963, 0.6497], ["O", 0.0581, 0.4564, 0.715], ["Sc", 0.9604, 0.4947, 0.522], ["B", 0.0579, 0.5833, 0.4003], ["O", 0.1256, 0.8653, 0.5276], ["Sc", 0.5042, 0.4261, 0.7915], ["O", 0.0929, 0.9624, 0.6883], ["O", 0.6744, 0.2206, 0.8829], ["O", 0.9629, 0.3286, 0.8377], ["Sc", 0.1336, 0.0264, 0.4841], ["B", 0.2904, 0.1234, 0.2787], ["O", 0.8189, 0.0714, 0.5209], ["Sc", 0.3835, 0.036, 0.7873], ["B", 0.8003, 0.181, 0.5232], ["O", 0.8399, 0.9501, 0.7525], ["O", 0.8185, 0.2291, 0.6431], ["O", 0.9652, 0.0228, 0.2419], ["O", 0.9449, 0.7861, 0.6141], ["O", 0.7684, 0.631, 0.6697], ["O", 0.2196, 0.2657, 0.6931], ["Sc", 0.088, 0.1253, 0.3812], ["O", 0.6034, 0.1477, 0.7671], ["O", 0.3398, 0.4014, 0.3628], ["O", 0.9164, 0.2987, 0.5146], ["O", 0.1569, 0.2468, 0.8888], ["B", 0.0756, 0.8454, 0.8139], ["O", 0.7487, 0.2369, 0.319], ["B", 0.0302, 0.6283, 0.856], ["B", 0.8446, 0.05, 0.4605], ["O", 0.0979, 0.7655, 0.8524], ["O", 0.5553, 0.4197, 0.4131], ["B", 0.9134, 0.1873, 0.6425], ["Sc", 0.1514, 0.1068, 0.7456], ["B", 0.5231, 0.8136, 0.5996], ["O", 0.24, 0.7529, 0.6192], ["O", 0.3044, 0.3033, 0.8111], ["O", 0.7619, 0.9068, 0.4517], ["Sc", 0.1325, 0.9536, 0.6079], ["O", 0.3451, 0.0225, 0.4236], ["Sc", 0.7461, 0.507, 0.4388], ["O", 0.5512, 0.7463, 0.7908], ["B", 0.9845, 0.5218, 0.7238], ["O", 0.4512, 0.4933, 0.6178], ["B", 0.6462, 0.7245, 0.818], ["B", 0.2369, 0.5101, 0.5295], ["Sc", 0.8573, 0.8182, 0.4059], ["Sc", 0.2017, 0.4063, 0.7351], ["O", 0.6951, 0.6556, 0.4493], ["O", 0.0007, 0.4793, 0.4376], ["O", 0.9376, 0.6492, 0.4949], ["B", 0.9362, 0.2018, 0.8018], ["O", 0.3352, 0.1185, 0.2332], ["O", 0.6117, 0.8198, 0.5631], ["Sc", 0.9574, 0.7638, 0.7058], ["O", 0.5396, 0.0447, 0.2529], ["Sc", 0.2599, 0.3082, 0.6157], ["Sc", 0.042, 0.216, 0.5327], ["O", 0.1755, 0.9765, 0.8045], ["O", 0.4643, 0.6894, 0.4159], ["O", 0.8725, 0.0792, 0.8345], ["Sc", 0.8985, 0.3062, 0.3878], ["O", 0.9214, 0.4603, 0.6087], ["Sc", 0.4026, 0.2537, 0.3891], ["Sc", 0.1835, 0.8712, 0.368], ["Sc", 0.7797, 0.339, 0.8078], ["O", 0.9926, 0.1001, 0.4592], ["B", 0.6876, 0.7301, 0.3051], ["O", 0.7444, 0.3985, 0.5062], ["Sc", 0.6084, 0.4606, 0.6349], ["B", 0.3509, 0.6045, 0.4444], ["B", 0.3995, 0.5723, 0.6355], ["O", 0.0411, 0.646, 0.698], ["B", 0.5584, 0.2238, 0.8621], ["O", 0.1485, 0.117, 0.5638], ["B", 0.8148, 0.6856, 0.6175], ["O", 0.8277, 0.2046, 0.767], ["O", 0.5155, 0.2322, 0.5326], ["B", 0.344, 0.8748, 0.6138], ["O", 0.2407, 0.5018, 0.4176], ["O", 0.2404, 0.1195, 0.3267], ["B", 0.7991, 0.0087, 0.7133], ["O", 0.0403, 0.7633, 0.3137], ["O", 0.9241, 0.8491, 0.5], ["O", 0.3597, 0.1596, 0.7331], ["O", 0.435, 0.1197, 0.8634], ["O", 0.9587, 0.7855, 0.7856], ["B", 0.4752, 0.9676, 0.2984], ["O", 0.3355, 0.678, 0.752], ["O", 0.7855, 0.817, 0.2689], ["B", 0.6943, 0.1134, 0.7505], ["O", 0.156, 0.7116, 0.4092], ["O", 0.5391, 0.3829, 0.7139], ["O", 0.0522, 0.2217, 0.7729], ["O", 0.0293, 0.2516, 0.6132], ["O", 0.99, 0.5456, 0.3486], ["Sc", 0.5173, 0.1388, 0.601], ["O", 0.3272, 0.9872, 0.6116], ["B", 0.8202, 0.957, 0.8098], ["O", 0.3531, 0.8936, 0.7293], ["O", 0.8651, 0.469, 0.7497], ["Sc", 0.1253, 0.5658, 0.6377], ["O", 0.4135, 0.5264, 0.7504], ["O", 0.852, 0.6412, 0.3731], ["O", 0.6851, 0.7828, 0.3574], ["O", 0.4617, 0.7091, 0.6376], ["Sc", 0.7178, 0.7618, 0.5185], ["B", 0.9561, 0.6498, 0.341], ["O", 0.2267, 0.3859, 0.5373], ["H", 0.2929, 0.911, 0.2668], ["H", 0.4896, 0.0841, 0.2364], ["H", 0.7008, 0.1708, 0.2901], ["H", 0.0328, 0.112, 0.253], ["H", 0.6555, 0.1328, 0.8954], ["H", 0.3389, 0.7824, 0.8482], ["H", 0.8449, 0.5973, 0.8476], ["H", 0.1728, 0.172, 0.8926]]}, "structure_after_r2scan": {"lattice_angstrom": [[11.424, 0.0, 0.0], [-5.712, 9.894, 0.0], [0.0, 0.0, 24.315]], "sites_fractional": [["W", 0.1823, 0.7023, 0.0614], ["Se", 0.8494, 0.3693, 0.9927], ["Se", 0.8484, 0.369, 0.1304], ["W", 0.3481, 0.0352, 0.0613], ["Se", 0.0151, 0.7008, 0.9924], ["Se", 0.0152, 0.7027, 0.1297], ["W", 0.1819, 0.2024, 0.0611], ["Se", 0.848, 0.8688, 0.9918], ["Se", 0.8489, 0.8679, 0.1298], ["W", 0.3491, 0.5354, 0.0618], ["Se", 0.0138, 0.2024, 0.9933], ["Se", 0.0154, 0.2023, 0.1299], ["W", 0.5147, 0.8684, 0.0616], ["Se", 0.1826, 0.5351, 0.9931], ["Se", 0.1824, 0.536, 0.1304], ["W", 0.5159, 0.3697, 0.062], ["Se", 0.1821, 0.0357, 0.9922], ["Se", 0.1795, 0.0339, 0.1291], ["W", 0.6824, 0.7024, 0.0611], ["Se", 0.3499, 0.3696, 0.993], ["Se", 0.3481, 0.3681, 0.1305], ["W", 0.8486, 0.0345, 0.0615], ["Se", 0.5149, 0.702, 0.9927], ["Se", 0.5161, 0.7024, 0.1303], ["W", 0.683, 0.2024, 0.0614], ["Se", 0.3487, 0.8689, 0.9925], ["Se", 0.3482, 0.8691, 0.1303], ["W", 0.8483, 0.5351, 0.0614], ["Se", 0.5154, 0.2032, 0.9936], ["Se", 0.5163, 0.2019, 0.1298], ["W", 0.0142, 0.8682, 0.0604], ["Se", 0.6819, 0.5351, 0.9925], ["Se", 0.6827, 0.5365, 0.1304], ["W", 0.0152, 0.3694, 0.0618], ["Se", 0.6817, 0.0345, 0.993], ["Se", 0.6826, 0.0351, 0.1301], ["B", 0.9917, 0.7735, 0.5108], ["O", 0.1369, 0.5247, 0.5515], ["O", 0.0646, 0.9288, 0.4076], ["O", 0.4791, 0.9044, 0.6051], ["Sc", 0.536, 0.5726, 0.3808], ["O", 0.2012, 0.4144, 0.8351], ["O", 0.5868, 0.6049, 0.3007], ["O", 0.6047, 0.3315, 0.8331], ["O", 0.6288, 0.586, 0.8226], ["O", 0.4968, 0.9461, 0.4621], ["B", 0.4326, 0.2472, 0.6943], ["B", 0.2238, 0.4021, 0.3871], ["B", 0.2154, 0.2987, 0.8418], ["O", 0.8781, 0.0553, 0.6664], ["O", 0.0891, 0.3065, 0.3747], ["B", 0.4346, 0.6359, 0.7644], ["O", 0.3821, 0.8431, 0.8178], ["O", 0.9218, 0.9817, 0.3395], ["O", 0.1084, 0.5497, 0.8564], ["B", 0.6455, 0.2717, 0.5204], ["O", 0.5212, 0.933, 0.3432], ["O", 0.4204, 0.2381, 0.6366], ["O", 0.6756, 0.9936, 0.7189], ["B", 0.8066, 0.3298, 0.6265], ["O", 0.7912, 0.1008, 0.4231], ["Sc", 0.6043, 0.894, 0.4049], ["O", 0.3476, 0.6075, 0.5064], ["B", 0.351, 0.7911, 0.7634], ["O", 0.6833, 0.1728, 0.5344], ["O", 0.3313, 0.916, 0.2973], ["B", 0.8782, 0.9487, 0.2861], ["O", 0.7554, 0.8249, 0.8357], ["O", 0.2367, 0.1869, 0.4396], ["O", 0.5272, 0.199, 0.3524], ["O", 0.7349, 0.3312, 0.4038], ["O", 0.8947, 0.5352, 0.8567], ["O", 0.679, 0.3145, 0.6273], ["O", 0.721, 0.616, 0.5761], ["B", 0.0857, 0.4224, 0.8454], ["B", 0.4131, 0.9796, 0.4473], ["B", 0.6595, 0.2515, 0.3603], ["O", 0.2595, 0.4862, 0.6492], ["O", 0.0561, 0.4474, 0.7149], ["Sc", 0.9571, 0.4882, 0.5206], ["B", 0.0575, 0.5903, 0.3981], ["O", 0.1233, 0.8561, 0.5286], ["Sc", 0.5009, 0.4102, 0.7907], ["O", 0.0907, 0.9514, 0.6886], ["O", 0.6725, 0.205, 0.881], ["O", 0.9612, 0.3126, 0.8374], ["Sc", 0.1367, 0.0163, 0.4827], ["B", 0.2926, 0.1299, 0.2809], ["O", 0.8211, 0.0704, 0.5232], ["Sc", 0.3843, 0.0241, 0.7858], ["B", 0.8011, 0.1786, 0.5186], ["O", 0.8379, 0.9345, 0.7489], ["O", 0.8095, 0.2145, 0.6428], ["O", 0.9385, 0.0383, 0.2437], ["O", 0.9402, 0.7777, 0.6144], ["O", 0.7637, 0.6205, 0.6701], ["O", 0.2175, 0.2545, 0.6911], ["Sc", 0.0858, 0.1233, 0.3819], ["O", 0.6, 0.1344, 0.7651], ["O", 0.3333, 0.3981, 0.3667], ["O", 0.9129, 0.2927, 0.4996], ["O", 0.1552, 0.2174, 0.8855], ["B", 0.0783, 0.8326, 0.8126], ["O", 0.749, 0.2282, 0.3276], ["B", 0.0345, 0.6148, 0.854], ["B", 0.8379, 0.0382, 0.4627], ["O", 0.1051, 0.7516, 0.8483], ["O", 0.5553, 0.4197, 0.4115], ["B", 0.9043, 0.1728, 0.6396], ["Sc", 0.1534, 0.0972, 0.7456], ["B", 0.5228, 0.8064, 0.6019], ["O", 0.2376, 0.7425, 0.618], ["O", 0.2977, 0.2826, 0.8061], ["O", 0.7538, 0.8961, 0.4564], ["Sc", 0.1291, 0.945, 0.6084], ["O", 0.3286, 0.0141, 0.4309], ["Sc", 0.7447, 0.5063, 0.4392], ["O", 0.5497, 0.7317, 0.7893], ["B", 0.98, 0.5107, 0.7233], ["O", 0.4492, 0.4853, 0.6184], ["B", 0.6453, 0.7093, 0.8158], ["B", 0.235, 0.5022, 0.5317], ["Sc", 0.8535, 0.8188, 0.4063], ["Sc", 0.1984, 0.3934, 0.7345], ["O", 0.6913, 0.651, 0.4507], ["O", 0.0066, 0.4902, 0.4373], ["O", 0.9337, 0.6431, 0.4953], ["B", 0.9326, 0.1876, 0.8001], ["O", 0.3402, 0.1328, 0.2354], ["O", 0.6163, 0.8164, 0.5673], ["Sc", 0.9516, 0.7542, 0.7064], ["O", 0.5548, 0.0446, 0.2579], ["Sc", 0.2601, 0.2987, 0.6144], ["Sc", 0.043, 0.2064, 0.5305], ["O", 0.1765, 0.9644, 0.8029], ["O", 0.4624, 0.6881, 0.4209], ["O", 0.8685, 0.0632, 0.8312], ["Sc", 0.8969, 0.3, 0.4], ["O", 0.9156, 0.4443, 0.6072], ["Sc", 0.4006, 0.2503, 0.3925], ["Sc", 0.1832, 0.8767, 0.3632], ["Sc", 0.7816, 0.3285, 0.8091], ["O", 0.9847, 0.0886, 0.4583], ["B", 0.6775, 0.7356, 0.3067], ["O", 0.7411, 0.3983, 0.5085], ["Sc", 0.6055, 0.4512, 0.6342], ["B", 0.3518, 0.603, 0.4504], ["B", 0.3961, 0.5632, 0.636], ["O", 0.0335, 0.6335, 0.6961], ["B", 0.5575, 0.2106, 0.8612], ["O", 0.1473, 0.1095, 0.5628], ["B", 0.811, 0.6755, 0.618], ["O", 0.8255, 0.1939, 0.7659], ["O", 0.5125, 0.2217, 0.5307], ["B", 0.3412, 0.8653, 0.6143], ["O", 0.2402, 0.4978, 0.4253], ["O", 0.2418, 0.1165, 0.3299], ["B", 0.796, 0.9944, 0.7107], ["O", 0.0326, 0.7669, 0.3137], ["O", 0.9241, 0.8449, 0.501], ["O", 0.359, 0.1458, 0.7301], ["O", 0.4327, 0.1082, 0.8613], ["O", 0.9589, 0.7733, 0.7858], ["B", 0.4736, 0.9677, 0.3003], ["O", 0.3317, 0.663, 0.7529], ["O", 0.7728, 0.8242, 0.2705], ["B", 0.6925, 0.102, 0.7494], ["O", 0.1591, 0.7183, 0.4049], ["O", 0.5351, 0.371, 0.7123], ["O", 0.0487, 0.2086, 0.7705], ["O", 0.0187, 0.2406, 0.6094], ["O", 0.9807, 0.5493, 0.349], ["Sc", 0.5152, 0.1277, 0.5995], ["O", 0.3244, 0.9778, 0.6114], ["B", 0.8188, 0.9414, 0.8066], ["O", 0.346, 0.8762, 0.7282], ["O", 0.8612, 0.4568, 0.7494], ["Sc", 0.1206, 0.5556, 0.6378], ["O", 0.4093, 0.5113, 0.7499], ["O", 0.8428, 0.643, 0.3727], ["O", 0.6797, 0.7855, 0.3605], ["O", 0.4578, 0.6999, 0.6389], ["Sc", 0.716, 0.7545, 0.5199], ["B", 0.9481, 0.6527, 0.3407], ["O", 0.2256, 0.3782, 0.5379], ["H", 0.3032, 0.9301, 0.2614], ["H", 0.5164, 0.0847, 0.2341], ["H", 0.7045, 0.1629, 0.298], ["H", 0.006, 0.1279, 0.2544], ["H", 0.6554, 0.1195, 0.8959], ["H", 0.35, 0.7816, 0.8485], ["H", 0.8481, 0.5852, 0.8488], ["H", 0.1784, 0.1471, 0.8887]]}, "definitions": "The barrier for holes is the channel's valence edge less the insulator's, and that for electrons is the insulator's conduction edge less the channel's. By our own rule, the glass's valence edge passes over one filled level for every 20 anions, which in oxides usually puts it 0.2 to 0.7 eV under the highest, and with nitrogen can put it further. Its conduction edge passes over up to as many empty levels that are spread over fewer than ten atoms.", "run_times": ["r²SCAN and HSE06 on the channel in our DFT code, 2 runs (3 to 12 atoms): 24 to 45 s each on 16 vCPUs (AMD EPYC, Intel Xeon).", "melt, quench and vibrations of the glass with PET-MAD, 6 runs (120 atoms): 2,357 to 3,299 s each on 4 vCPUs (AMD EPYC).", "r²SCAN relaxation of the glass in our DFT code, 6 runs (120 atoms): 150 to 556 s each on 16 vCPUs (AMD EPYC).", "levels of the glass in our DFT code, once with HSE06 and twice with dielectric-dependent PBE0, 6 runs (120 atoms): 279 to 596 s each on 16 vCPUs (AMD EPYC, Intel Xeon).", "melt and quench of the film with PET-MAD, 16 runs (157 atoms): 1,929 to 2,889 s each on 4 vCPUs (AMD EPYC).", "relaxation of the sheet on the film with PET-MAD and D3, 16 runs (193 atoms): 492 to 846 s each on 4 vCPUs (AMD EPYC).", "r²SCAN+rVV10 relaxation of the stack in our DFT code, 16 runs (193 atoms): 77 to 153 s each on 16 vCPUs (AMD EPYC, Intel Xeon)."]}